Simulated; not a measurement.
{"formula": "C2O2Cl2", "space_group": "Pbca", "property": "effective masses", "method": {"name": "r²SCAN+rVV10 without spin–orbit coupling or phonons, as the bare bands' conductivity masses, averaged over each edge's carriers at 300 K", "program": "The DFT code and BoltzTraP2 26.3.1"}, "notes": ["A carrier's mass is the harmonic mean over directions.", "The distance to the next band is the least at one k-point, among the states within 0.1 eV of the edge.", "The remaining notes are on the crystal's structure and ground state.", "In a crystal of molecules, the gap in r²SCAN+rVV10 was typically 35 to 45% narrower than by G₀W₀ in our tests."], "structure": {"cell": {"a": 6.029, "b": 5.856, "c": 11.811}, "sites": [["C", "8c", 0.0213, 0.0684, 0.055], ["O", "8c", 0.1183, 0.2445, 0.0593], ["Cl", "8c", 0.0902, 0.0688, 0.8277]], "relaxed_in": "r²SCAN+rVV10", "starting_structure": "a calculated one from the Materials Cloud three-dimensional crystals database, as copied in the data set Massive Atomic Diversity"}, "values": {"electron_mass_mₑ": 4.4, "electron_masses_by_direction_mₑ": {"along a": 2.5, "along b": 7.0, "along c": 7.0}, "electron_density_of_states_mass_mₑ": 4.5, "effective_density_of_conduction_states_at_300_K_per_cm3": 2.4e+20, "conduction_bottom_at": "Γ", "distance_to_the_next_conduction_band_eV": 0.0, "hole_mass_mₑ": 9.8, "hole_masses_by_direction_mₑ": {"along c": 7.3, "along b": 8.2, "along a": 21}, "hole_density_of_states_mass_mₑ": 10, "effective_density_of_valence_states_at_300_K_per_cm3": 8.5e+20, "valence_top_at": "Γ", "distance_to_the_next_valence_band_eV": 0.0}, "ground_state": {"method": "r²SCAN+rVV10", "program": "dft", "energy_above_hull_meV_per_atom": 167, "magnetic_order": "none"}, "notes_on_the_results": {"on_the_method": {"known_error": "We have no test on crystals of molecules or on bands as narrow as its electrons' and holes', whose masses depend strongly on the functional, and whose real carriers often hop as small polarons."}}, "run_times": {"this_property": ["r²SCAN+rVV10 single point with band energies, 5 runs (24 atoms, 24 k-points): from 8 s (bands at 36 k-points) to 24 s (bands at 320 k-points) on 16 vCPUs (AMD EPYC), summing to 83 s.", "BoltzTraP2, band interpolation and Boltzmann transport (24 atoms, 8 bands, 401 irreducible k-points): 4 s on 4 vCPUs (AMD EPYC).", "Together these used 22 vCPU-minutes."]}}